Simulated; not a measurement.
{"formula": "SrNiS2", "space_group": "P4/nmm", "property": "plasma frequency and Fermi velocity", "method": {"name": "r²SCAN", "program": "The DFT code and BoltzTraP2 26.3.1", "known_error": "In our tests on 28 metals, its plasma frequencies missed the measured ones by 13% in the median and were mostly too high, most of all in the magnets Fe and FeSn, at 1.7 and 2.6 times the measured."}, "notes": ["BoltzTraP2 interpolated the bands from 1936 irreducible k-points. The sums over the Fermi surface are at 300 K, without spin–orbit coupling, averaged over magnetic domains. The plasma frequency is Drude's, unscreened. All electrons are taken to have one mean free path λ, which isn't calculated. Correlations that make electrons heavier are left out.", "These are the figures of the magnetic order that is given, and can change much with that order.", "The remaining notes are on the crystal's structure and ground state.", "Without a U, r²SCAN can turn an insulating sulfide or selenide with moments into a metal, as r²SCAN did GaV₄S₈ in our tests, though most such metals had no gap in HSE06 either.", "r²SCAN can give a metal moments that are too large, or that the real one lacks, and can choose the wrong order."], "caution": "Some of these results are doubtful; see the notes after them.", "values": {"plasma_frequency_eV": 0.86, "rms_fermi_velocity_1e5_m_per_s": 2.84, "resistivity_times_mean_free_path_1e-16_ohm_m2": 201, "lowest_plasma_frequency_eV": 0.19, "highest_plasma_frequency_eV": 1.05, "resistivity_times_mean_free_path_along_best_axis_1e-16_ohm_m2": 137, "resistivity_times_mean_free_path_along_worst_axis_1e-16_ohm_m2": null}, "structure": {"origin_choice": 2, "cell": {"a": 4.312, "c": 8.729}, "sites": [["Sr", "2c", 0.25, 0.25, 0.3104], ["Ni", "2c", 0.25, 0.25, 0.9139], ["S", "2a", 0.75, 0.25, 0], ["S", "2c", 0.25, 0.25, 0.6512]], "relaxed_in": "r²SCAN", "starting_structure": "a calculated one from the Open Quantum Materials Database"}, "ground_state": {"method": "r²SCAN", "program": "dft", "energy_above_hull_meV_per_atom": 92, "magnetic_order": "antiferromagnetic"}, "notes_on_the_results": {"notes": ["The plasma frequency is 1.05 eV in the ab plane and 0.19 along c, with a root mean square of 0.86. On their own k-mesh, these sums have 0.072 states per eV and atom at the Fermi level.", "The resistivity times λ is 137 × 10⁻¹⁶ Ω m² in the ab plane and 3000 along c, with a harmonic mean of 201. A product of over 999 isn't given as a value, since it is only rough, and the k-mesh's noise can make it far too low.", "A plasma frequency under 0.2 eV may be mostly the k-mesh's noise.", "In this method it has few carriers, whose number rests on a slight overlap of the bands, so these figures are only rough."]}, "run_times": {"this_property": ["r²SCAN single point with band energies, 13 runs (16 atoms, 280 k-points, spin-polarised): from 29 s (bands at 384 k-points) to 2.2 min (bands at 320 k-points) on 16 vCPUs, summing to 16 min.", "BoltzTraP2, band interpolation and Boltzmann transport, 5 runs (16 atoms, 12 bands): from 3 s (54 irreducible k-points) to 21 s (1,936 irreducible k-points) on 4 vCPUs (AMD EPYC), summing to 37 s.", "Together these used 4.2 vCPU-hours."]}}